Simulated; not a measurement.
{"formula": "PbZrS3", "space_group": "Pnma", "property": "refractive index and optical absorption", "method": {"name": "r²SCAN by independent particles, moved to HSE06's gap, without excitons, local fields, phonons or spin–orbit coupling", "program": "dft", "known_error": "In our tests on 54 crystals with direct gaps over 1.2 eV, it missed the refractive index measured below the gap by 3% on average, while Abbe numbers were about a quarter too high, and absorption near the edge was often only half the measured."}, "notes": ["If p, d or f levels of Pb form a band edge, spin–orbit coupling mixes them, which can brighten a weak or forbidden transition, though not one that parity forbids, and can shrink the spread between polarisations.", "The onsets share the error of HSE06's gap. In our tests on 150 semiconductors to which it gave 1 to 4 eV, HSE06 missed the measured gap by 0.3 eV on average, and was up to about 1 eV too narrow in ionic ones.", "Coordinates of k are in the reciprocal axes of the conventional cell."], "caution": "Some of these results are doubtful; see the notes after them.", "structure": {"cell": {"a": 9.239, "b": 3.801, "c": 14.027}, "sites": [["Pb", "4c", 0.026, 0.25, 0.1734], ["Zr", "4c", 0.1659, 0.25, 0.5482], ["S", "4c", 0.0084, 0.25, 0.3952], ["S", "4c", 0.1708, 0.25, 0.9897], ["S", "4c", 0.2717, 0.25, 0.714]], "relaxed_in": "r²SCAN", "starting_structure": "a measured one from the Crystallography Open Database"}, "values": {"refractive_index_at_long_wavelengths": 2.84, "electronic_permittivity": 8.07, "refractive_index_at_589_nm": 3.2, "refractive_index_at_589_nm_by_polarisation": {"along a": 3.19, "along b": 3.3, "along c": 3.11}, "birefringence_at_long_wavelengths": 0.117, "birefringence_at_589_nm": 0.187, "abbe_number": null, "onset_of_direct_absorption_at_1_per_μm_eV": 2.3, "onset_above_band_gap_eV": 0.28, "onset_of_direct_absorption_at_10_per_μm_eV": 2.73, "direct_absorption_at_589_nm_per_μm": 0.24, "efficiency_of_an_ideal_solar_cell_0.5_μm_thick_by_direct_absorption_percent": 15.6}, "ground_state": {"method": "r²SCAN", "program": "dft", "energy_above_hull_meV_per_atom": 0, "magnetic_order": "none"}, "notes_on_the_results": {"notes": ["Every transition is moved up by 0.43 eV, which makes the least direct gap 2.02 eV, as in HSE06. That is also its band gap, to within 0.02 eV.", "The transition across r²SCAN's least direct gap, at a point near k = (0.13, 0, 0), is weak: its Kane energy 2|p|²/m is 0.07 eV, as a mean over polarisations (0.00 along a, 0.00 along b and 0.21 along c). The first transition at that point whose mean Kane energy is 1 eV or more lies 0.71 eV higher.", "Some polarisation reaches 1 per μm at 2.26 eV, and at 2.46 eV all of them do, a spread of 0.20 eV. By axis, it is first reached at 2.26 eV along a, 2.46 eV along b and 2.29 eV along c.", "Up to 9 eV, the mean ε₂, smoothed, has peaks of 12 at 3.7 eV and 11 at 4.9 eV.", "Light of 589 nm lies above the direct gap, so the index there is the real part of a complex one, which we haven't tested and which can change fast with the wavelength. The mean index rises by 0.3671 from 656 to 486 nm, for an Abbe number of 6.0, which doesn't count, since the crystal absorbs at or near those wavelengths.", "Sunlight (AM1.5G) offers 14.2 mA/cm² above the band gap of 2.02 eV, of which a film 500 nm thick on a mirror, with no reflection at its front, absorbs 9.9. With only the radiative loss of a perfect absorber with that gap, a film's efficiency would be 15.6%.", "The remaining notes are on the crystal's structure and ground state.", "Spin–orbit coupling narrows the gap in r²SCAN little, if at all. In our tests on such compounds of Pb, Bi or Po, that gap was typically 20 to 30% narrower than HSE06's, which may itself be too wide."]}, "run_times": {"this_property": ["HSE06 single point with band energies (20 atoms, 24 k-points, bands at 6 k-points): 27 s on 32 vCPUs (AMD EPYC).", "r²SCAN single point with independent-particle optics, 2 runs (20 atoms, 32 k-points): 35 s (1 k-point for the optics, 55 empty bands) and 13 min (110 empty bands) on 4 vCPUs (AMD EPYC).", "Together these used 70 vCPU-minutes."]}}